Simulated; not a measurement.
{"formula": "Na4Y3US8", "space_group": "R-3m", "property": "refractive index and optical absorption", "method": {"name": "r²SCAN by independent particles, moved to HSE06's gap, without excitons, local fields, phonons or spin–orbit coupling", "program": "dft", "known_error": "We have no test on magnets, and in our tests on 54 other crystals with direct gaps over 1.2 eV, it missed the refractive index measured below the gap by 3% on average."}, "notes": ["Spin–orbit coupling, which is left out, splits a partly filled f shell, and may change the gap and this spectrum markedly.", "The onsets share the error of HSE06's gap. We have no test on such magnets, and in our tests on four magnetic dioxides of actinides HSE06 missed the measured gap by 0.3 eV on average.", "The remaining notes are on the crystal's structure and ground state.", "A partly filled 5f shell has several states in r²SCAN, and a calculation can end in one that is up to 0.1 eV per atom above the lowest, with another gap and another ranking of the magnetic orders.", "The ground state's moments on uranium are the spins alone, without the orbital moments that spin–orbit coupling brings. The real moments on uranium, and their order, may be quite different, or they may vanish.", "r²SCAN puts the filled 5f levels of uranium too high and the empty ones too low, so the real gap may be much wider than r²SCAN's.", "r²SCAN can choose the wrong magnetic order, or give one to a crystal that really has none."], "caution": "Some of these results are doubtful; see the notes after them.", "values": {"refractive_index_at_long_wavelengths": 2.39, "electronic_permittivity": 5.73, "refractive_index_at_589_nm": 1.99, "refractive_index_at_589_nm_by_polarisation": {"across c": 1.93, "along c": 2.12}, "birefringence_at_long_wavelengths": 0.332, "birefringence_at_589_nm": 0.221, "abbe_number": null, "onset_of_direct_absorption_at_1_per_μm_eV": 1.07, "onset_above_band_gap_eV": 0.03, "onset_of_direct_absorption_at_10_per_μm_eV": 4.3, "direct_absorption_at_589_nm_per_μm": 4.4, "efficiency_of_an_ideal_solar_cell_0.5_μm_thick_by_direct_absorption_percent": 29.7}, "structure": {"cell": {"a": 8.019, "c": 19.891}, "sites": [["Na", "3a", 0, 0, 0], ["Na", "9e", 0.5, 0, 0], ["Y", "9d", 0.5, 0, 0.5], ["U", "3b", 0, 0, 0.5], ["S", "6c", 0, 0, 0.2427], ["S", "18h", 0.1636, 0.8364, 0.0898]], "relaxed_in": "r²SCAN", "starting_structure": "a calculated one from the Alexandria database"}, "ground_state": {"method": "r²SCAN", "program": "dft", "energy_above_hull_meV_per_atom": 7, "magnetic_order": "antiferromagnetic"}, "notes_on_the_results": {"notes": ["Every transition is moved up by 0.77 eV, which makes the least direct gap 1.04 eV, as in HSE06. That is also its band gap. The calculated cell, of 32 atoms, is nearly 8 copies of a smaller one, whose bands it folds together, so the least direct gap here may be an indirect gap of that smaller cell.", "The transition across r²SCAN's least direct gap is weak: its Kane energy 2|p|²/m is 0.01 eV, as a mean over polarisations (0.00 across c and 0.03 along c). Several states lie at each end, and the Kane energy is summed over those at one end. No transition at that point up to 3.0 eV higher has a mean Kane energy of 1 eV.", "The polarisations' onsets lie close together: their spread, from where one reaches 1 per μm to where all do, is 0.02 eV.", "Up to 8 eV, the mean ε₂, smoothed by 0.1 eV, has peaks of 2.7 at 1.3 eV and 7.0 at 4.9 eV.", "Light of 589 nm lies above the direct gap, so the index there is the real part of a complex one, which we haven't tested and which can change fast with the wavelength. The mean index rises by 0.0939 from 656 to 486 nm, for an Abbe number of 10.6, which doesn't count, since the crystal absorbs at or near those wavelengths.", "Sunlight (AM1.5G) offers 46.2 mA/cm² above the band gap of 1.04 eV, of which a film 500 nm thick on a mirror, with no reflection at its front, absorbs 43.3. With only the radiative loss of a perfect absorber with that gap, a film's efficiency would be 29.7%. That is as uncertain as the absorption near the edge.", "The shift exceeds the gap that it corrects, so the strength of the absorption near the edge is uncertain. Where that absorption is strong, the index is uncertain too, even at long wavelengths. In a magnet one shift for all transitions is crude, and those within an ion's own shell, which colour many such crystals, are missing. With uranium, spin–orbit coupling could lower the edge by anything from almost nothing to about 1.2 eV, and no value from this spectrum is corrected for that. If p, d or f levels of uranium form a band edge, spin–orbit coupling mixes them, which can brighten a weak or forbidden transition, though not one that parity forbids. r²SCAN misplaces the f levels of uranium, so the transitions from or to them are unreliable.", "The order of its spins splits polarisations that the given structure makes alike, so the spread of the onsets is unsure, and the birefringence may owe something to that order.", "The remaining notes are on the crystal's structure and ground state.", "The ground state's band edges weren't searched for again with spin–orbit coupling, so its gap with that may be too wide."]}, "run_times": {"this_property": ["HSE06 single point with band energies, 2 runs (32 atoms, 12 k-points, bands at 6 k-points, spin-polarised): 8.8 to 17 min each on 32 vCPUs (AMD EPYC).", "PBEsol+U single point, 2 runs (32 atoms, 6 k-points, spin-polarised): 14 s to 9.0 min each on 4 vCPUs.", "PBEsol+U search for the lowest filling of the orbitals (32 atoms, 6 k-points, spin-polarised, light settings): 8.5 min on 4 vCPUs (Intel Xeon).", "r²SCAN single point with independent-particle optics (32 atoms, 64 k-points, 191 empty bands, k·p interpolation between the k-points, spin-polarised): 85 min on 32 vCPUs (Intel Xeon).", "r²SCAN single point with independent-particle optics (32 atoms, 64 k-points, 1 k-point for the optics, 94 empty bands, spin-polarised): 13 min on 16 vCPUs (Intel Xeon).", "Together these used 64 vCPU-hours."]}}